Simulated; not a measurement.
{"formula": "Cr3C2", "space_group": "Pnma", "property": "relaxed structure and ground state", "method": {"name": "vdW-DF3-opt2", "program": "VASP 6.6.1", "in_general": "The crystal is relaxed with density functional theory in VASP, a plane-wave PAW code, using vdW-DF3-opt2, a nonlocal van der Waals functional, with spin. DFT starts from a learned potential's guess (PET-MAD or PET-OMat) where that lies near the starting structure, and from the starting structure too where the guess goes far. A few collinear magnetic orders are tried wherever a moment survives, and the relaxation keeps the starting symmetry unless such an order lowers it. All this is at 0 K, for perfectly ordered crystals, without zero-point energy, spin–orbit coupling or a Hubbard U. VASP gives the energies, forces and stresses, and our own optimiser moves the atoms and the cell, with the stress corrected for the finite cutoff."}, "values": {"volume_Å3_per_atom": 8.63, "density_g_per_cm3": 6.93, "formation_energy_eV_per_atom": -0.186, "band_gap_eV": 0.0, "magnetic_order": "none"}, "structure": {"cell": {"a": 5.452, "b": 2.778, "c": 11.398}, "sites": [["Cr", "4c", 0.0139, 0.25, 0.097], ["Cr", "4c", 0.1872, 0.25, 0.7263], ["Cr", "4c", 0.3679, 0.25, 0.9315], ["C", "4c", 0.0962, 0.25, 0.2971], ["C", "4c", 0.2394, 0.25, 0.5484]], "relaxed_in": "vdW-DF3-opt2", "starting_structure": "a measured one from the Crystallography Open Database", "before_relaxation": {"space_group": "Pnma", "cell": {"a": 5.533, "b": 2.829, "c": 11.472}, "sites": [["Cr", "4c", 0.0163, 0.25, 0.0983], ["Cr", "4c", 0.1808, 0.25, 0.7265], ["Cr", "4c", 0.3691, 0.25, 0.9313], ["C", "4c", 0.0993, 0.25, 0.2939], ["C", "4c", 0.2404, 0.25, 0.5469]]}}, "measured": ["Measured at an unlisted temperature: a = 5.533 Å, b = 2.829 Å and c = 11.472 Å (Acta Chemica Scandinavica, 1969; COD 9009906). The relaxed volume is 3.9% smaller. In the measured cell, the relaxed fractional coordinates put every atom within 0.05 Å of its measured place."], "notes_on_the_results": {"notes": ["Relaxed Cr₃C₂: space group Pnma, 20 atoms in the primitive cell, 8.63 Å³ per atom, 6.93 g/cm³", "Neighbours: Cr1 has 5 C at 2.01 to 2.58 Å and 11 Cr at 2.52 to 2.78 Å. Cr2 has 5 C (2 at 1.99, 1 at 2.05 and 2 at 2.09 Å) and 10 Cr at 2.50 to 2.78 Å. Cr3 has 5 C (2 at 2.01, 1 at 2.04 and 2 at 2.08 Å) and 9 Cr at 2.50 to 2.78 Å. C1 has 8 Cr at 1.99 to 2.58 Å. C2 has 7 Cr at 2.01 to 2.23 Å.", "Formation energy: −0.186 eV per atom, from antiferromagnetic bcc Cr (space group Im-3m) and graphite (space group P6_3/mmc).", "Magnetism: no moments. No lower state came from starting with parallel or opposed spins.", "Band gap (vdW-DF3-opt2): none, so it is a metal. The density of states at the Fermi level, averaged over about 0.1 eV, is 0.76 per eV per atom."]}, "run_times": {"this_calculation": ["VASP, vdW-DF3-opt2 single point, 30 runs: from 91 s (20 atoms, 128 k-points, light settings) to 45 min (40 atoms, 80 k-points, spin-polarised, light settings) on 32 vCPUs, summing to 4.3 h.", "The learned potential PET-OMat, finite-difference Hessian to precondition DFT's relaxation, 4 runs (20 atoms): 9 to 10 s each on 4 vCPUs (Intel Xeon), summing to 39 s.", "VASP, vdW-DF3-opt2 relaxation, 4 runs (20 atoms): from 10 min (112 k-points, 5 steps) to 34 min (96 k-points, spin-polarised, 10 steps) on 32 vCPUs, summing to 89 min.", "VASP, vdW-DF3-opt2 single point with band energies (20 atoms, 252 k-points, bands at 150 k-points): 9.8 min on 32 vCPUs (Intel Xeon).", "Together these used 189 vCPU-hours."]}}